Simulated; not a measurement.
{"film": "amorphous Ga–Zn oxide (Ga:Zn = 1:5)", "defect": "one added H", "method": "Plane-wave PAW DFT in VASP 6.6.1, with the potentials In_d, Ga_d_GW, Zn, O and H, at 450 eV, in a periodic amorphous cell of about 72 metal atoms, made self-consistent at the one k-point (¼, ¼, ¼). Each run begins with a rough one in PBEsol, which in a charged cell gives a BRMIX warning, as it starts from neutral atoms. Every run is a single point at a structure that r²SCAN relaxed in our DFT code, in a cell that a learned potential had quenched. A defect's structure is a minimum from a search about one site. It needn't be the lowest there, nor its charge the stable one. The cell has one defect for about 100 O, and a uniform background cancels any charge. Its O are matched to the perfect film's by the least movement, which also names any vacant site, and a distance from the defect is from the nearest of that site and its H. r²SCAN and LAK are meta-GGAs, and HSE06 is a screened hybrid. A shift is a core electron's binding energy, as XPS sees it, less its element's mean in the perfect cell. An initial-state shift has no hole, and is that of the depth of r²SCAN's 1s level, for the metals too. A shift with the hole comes from the cost in total energy of taking an electron from one atom's O 1s, In 3d, Ga 2p or Zn 2p shell and out of the cell, while the valence electrons relax, without spin, and the atoms and the other core electrons are held. That cost less the 1s level's depth is set against its mean over eight O, or two atoms of that metal, drawn at random from the perfect cell, and the difference is added to the initial-state shift. A defect's cell is aligned with the perfect one on the levels of the half of the atoms that lie furthest from the defect. The atoms described are any hydroxyl's O, the nearest metal to any H on metal and, where electrons are trapped, the nearby metal or pair of metals whose spheres gain most s electrons in r²SCAN. Beside an H, those must also match the metals that hold the electrons in our DFT code. If that leaves no O or no metal, the most changed one is added, which is that within 4 Å whose 1s level the defect moves most, up or down. In, Ga and Zn count as bonded to O within 2.65, 2.35 and 2.5 Å, and to H within 2.45, 2.2 and 2.25, and H to O within 1.3.", "film's_making": "The film is modelled by 7 cubic, periodic and stoichiometric cells of 150 atoms, with no surface and no hydrogen of their own. A learned potential cooled each from a melt, at 30 K/ps from 1,900 to 700 K, at no pressure. Most compositions were cooled more slowly, but those like this one then tend to crystallise. 1 more of this film's cells was dropped for beginning to crystallise. r²SCAN relaxed the cells to zero pressure, though a cube keeps a shear stress of about 1 GPa, and aged them: it put a vacancy (neutral, and +2) or a proton at each O, or a hydride beside each metal atom, relaxed, undid that and relaxed again, and kept any form that was over 0.04 eV lower with no O–O or metal–metal bond. A wider search can still find lower ones. A sputtered or ALD film isn't made so, and its structure may differ.", "known_errors": "An initial-state shift can have the wrong sign beside a defect: in our first 450 or so defects, r²SCAN's hole added 0.4 to 1.0 eV at a hydroxyl, and took 0.3 to 1.0 eV from a metal with trapped electrons, 0.2 ± 0.1 from a hydride's metal and 0.1 ± 0.2 from an O beside a vacancy. Beside a charged defect that was alone, with no free carriers, the shifts would be roughly 0.2 eV higher for each positive charge and lower for each negative one, which can be 100% of them, and that isn't added. The few drawn atoms leave the zero of the shifts with a hole unsure by about 0.04 eV, or 8% of a shift of 0.5 eV. In five defects' cells, a cutoff of 600 eV or four k-points moved r²SCAN's shifts by at most 0.01 eV, or 2% of their mean size. Between gases, such shifts were within about 5% of those of PySCF with all electrons, though each metal had only two or three gases. No larger cell was tried, and no second code has repeated a film.", "lab_check": "Against hydroxyls' measured O 1s shifts in eight crystalline hydroxides and oxyhydroxides, r²SCAN's were 14% (0.16 eV) off on average, mostly too small, which passes our bar of 25%. LAK's and HSE06's were 12% off. In amorphous InGaZnO₄, ZnGa₂O₄ and ZnAl₂O₄, seven separations of O 1s from a metal's line, less the same in that metal's own oxide, were 92% (0.23 eV) off in r²SCAN, which misses that bar, though the sources themselves scatter by 0.1 to 0.3 eV. The shifts of metal–metal bonds in GaSe and InSe had the right sign and were 33% too small, but are too few for a test. No shift at a vacancy or a hydride was checked.", "series": "XPS shifts: added H atoms in amorphous Ga–Zn oxide (Ga:Zn = 1:5)", "cell": {"name": "cell 3, site 90", "atoms_with_no_defect": "Ga12 Zn60 O78", "side_Å": 12.41, "film's_density_g/cm³": 5.27}, "charge": "+1", "hydrogen_is": "a hydroxyl", "atoms_within_4_Å_of_the_defect_or_described_below,_by_their_numbers_in_this_cell,_xyz_in_Å": "H 150: 0.00 0.00 0.00; O 90: -0.61 0.54 0.59; O 120: 0.82 -0.97 -0.90; Zn 22: -2.37 0.24 -0.29; Zn 45: 1.56 0.47 -1.84; Zn 13: 1.50 -1.82 0.74; Zn 58: -0.24 0.26 2.62; O 127: 1.67 -0.24 2.05; Zn 38: -0.86 2.50 0.87; Zn 44: 2.63 0.85 0.81; O 129: 1.96 2.06 -0.66; O 128: -2.53 -1.65 -0.05; O 125: 0.04 1.31 -2.86; Zn 19: 0.23 -2.22 -2.28; Ga 0: -1.56 -2.44 1.38; O 85: 0.08 -3.11 1.03; Zn 39: 0.60 2.95 -1.87; O 118: -2.96 1.87 0.55; O 142: -1.22 -1.51 2.98; O 117: -2.83 0.37 -2.19; O 110: -1.02 2.12 2.83; O 79: -1.15 3.41 -0.87; Ga 2: -1.48 0.42 -3.40; Zn 49: -2.45 -2.19 -2.01", "about_this_form": ["The film doesn't go back once this defect is undone, so its changes include a lasting rearrangement."], "atoms": [{"line": "O 1s of atom 90", "is": "a hydroxyl's O", "neighbours_(and_how_many_O_each_metal_has)": "Zn at 1.99 Å (4 O), Zn at 2.00 Å (5 O), Zn at 2.07 Å (5 O); H at 1.008 Å", "from_the_defect_Å": 1.01, "in_the_perfect_film": "Zn at 1.93 Å (4 O), Zn at 1.96 Å (4 O), Zn at 1.99 Å (5 O), Zn at 2.10 Å (5 O)", "moved_from_there_Å": 0.24, "initial-state_shift_in_r²SCAN_eV": 0.05, "of_which_the_change_from_the_perfect_film_eV": 0.47, "shift_with_the_hole_eV": {"r²SCAN": 0.54, "LAK": 0.62, "HSE06": 0.5}}, {"line": "Zn 2p of atom 44", "is": "the most changed metal within 4 Å", "neighbours": "O at 1.91, 1.98, 2.01 and 2.10 Å; nearest metal Zn at 2.71 Å", "from_the_defect_Å": 2.88, "in_the_perfect_film": "O at 1.94, 1.97, 2.08, 2.15 and 2.32 Å; nearest metal Zn at 2.68 Å", "moved_from_there_Å": 0.31, "initial-state_shift_in_r²SCAN_eV": 0.3, "of_which_the_change_from_the_perfect_film_eV": 0.51, "shift_with_the_hole_eV": {"r²SCAN": 0.16, "LAK": 0.22, "HSE06": 0.18}}], "other_atoms_within_4_Å": {"columns": "the atom (and its neighbours), its distance from the defect in Å, its initial-state shift in r²SCAN, and the change in that from the perfect film, in eV", "rows": ["O 120 (Zn3, was GaZn3) 1.56 -0.41 -0.03", "Zn 22 (4 O) 2.40 -0.17 0.04", "Zn 45 (4 O) 2.45 0.32 0.32", "Zn 13 (4 O) 2.47 -0.54 0.15", "Zn 58 (5 O) 2.64 -0.18 -0.06", "O 127 (Zn4) 2.65 0.11 0.25", "Zn 38 (5 O) 2.78 -0.07 0.12", "O 129 (Zn5) 2.91 0.12 0.40", "O 128 (GaZn3) 3.02 -0.01 0.03", "O 125 (GaZn3) 3.15 0.26 0.04", "Zn 19 (4 O) 3.19 -0.06 -0.24", "Ga 0 (4 O) 3.21 -0.34 0.00", "O 85 (GaZn2) 3.27 -0.49 -0.14", "Zn 39 (5 O) 3.54 0.16 -0.01", "O 118 (Zn4) 3.55 0.15 0.00", "O 142 (GaZn3) 3.56 0.38 -0.08", "O 117 (GaZn2, was GaZn3) 3.60 0.08 -0.18", "O 110 (GaZn3) 3.68 -0.11 -0.06", "O 79 (GaZn3) 3.70 0.26 0.04", "Ga 2 (4 O) 3.73 0.15 -0.13", "Zn 49 (4 O, was 5 O) 3.85 0.18 0.07"]}, "initial-state_shifts_in_r²SCAN_of_the_cell's_77_O_other_than_a_hydroxyl's": {"mean_change_from_the_perfect_film_of_the_11_within_4_Å_eV": 0.02, "greatest_eV": {"here": 1.29, "at_the_same_sites_in_the_perfect_film": 0.77}, "number_over_+0.8_eV": {"here": 1, "at_the_same_sites_in_the_perfect_film": 0}}, "rough_addition_to_the_shifts_beside_the_defect_if_it_were_alone,_with_no_background_or_free_carriers,_as_a_point_charge_in_the_film's_calculated_static_permittivity_eV": 0.24, "mean_seconds_for_one_hole_on_16_vCPUs,_with_the_last_two_starting_from_r²SCAN's_orbitals": {"the start in PBEsol": 253, "r²SCAN": 322, "LAK": 440, "HSE06": 2452}, "run_times": ["r²SCAN ground state, with core levels and field gradients, in VASP, 2 runs (150 to 151 atoms): 329 to 330 s each on 16 vCPUs (AMD EPYC, Intel Xeon).", "single points with a core hole in r²SCAN, then LAK, then HSE06, in VASP, 2 runs (151 atoms): 3,089 to 3,850 s each on 16 vCPUs (AMD EPYC).", "LAK ground state, with core levels and field gradients, in VASP (151 atoms): 579 s on 16 vCPUs (AMD EPYC).", "HSE06 ground state, with core levels and field gradients, in VASP (151 atoms): 2,271 s on 16 vCPUs (Intel Xeon)."]}